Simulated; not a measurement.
{"property": "core-level binding energies and their shifts (XPS)", "surface": "bare NiAl(110)", "species": "O (oxygen atom), adsorbed whole. It is bonded to 2 Al and 1 Ni of the surface, in a hollow with no atom of the next layer beneath it.", "structure_from": "r²SCAN+rVV10 in our DFT code relaxed it, after a search with a learned potential. It's the lowest structure found in which the adsorbate stays whole, and its reactions, which may lead lower, weren't searched for. In that functional it lies at -6.11 eV from the clean slab and the free adsorbate.", "series": ["Core levels after adsorption of single atoms on bare NiAl(110), changing the element", "Core levels after adsorption of OHx on bare NiAl(110), changing the number of H", "Core levels after adsorption of O on bare silicides and aluminides, changing the compound"], "slab": "The slab was cut from the bulk crystal, with 4 atomic layers. The lowest 2 are held at the bulk's places. Here its cell has 32 Ni, 32 Al and O in all, on 0.92 nm², which makes 1.08 of the added species per nm².", "definition": "A binding energy is the energy that takes one electron out of that atom's core shell, with the other electrons relaxed and the nuclei held, as in the main line of an X-ray photoelectron spectrum (XPS). It counts from the Fermi level. For a shift from a gas, the clean face's work function is added. A shift is this line less the other, so that a positive one is a higher binding energy. Its initial-state part is the change in the depth of the shell's Kohn–Sham level without a hole, and its final-state part is the rest, which is negative where the hole is better screened. Satellites, multiplets and vibrations are left out.", "method": "Plane-wave PAW DFT in VASP 6.6.1, in r²SCAN, RPBE and PBEsol, all on that one structure, with a cutoff of 450 eV, real-space projectors, Gaussian smearing of 0.15 eV, a Γ-centred 3×3 mesh, and the Coulomb kernel cut off across the vacuum. The PAW files are Ni, Al_GW and O. Each energy is the difference of two self-consistent total energies, with and without the hole (ΔSCF). The hole is spherical and has no spin, and the rest of the core is frozen. The runs have no spin. The electron goes to the Fermi level. Our own classical correction, for a charge and its mirror image with the calculated dipole, takes out the repulsion of the hole's periodic images. Charges are Bader's, from critic2, and count the hole's own. They're only a rough guide to a shift, since a hole makes its atom's basin swell, and the border between two atoms of one element moves easily. So a species' gain of Bader electrons overstates what the hole draws from the slab, most of all where its atom is bonded to the surface. A bond here is a distance within about 0.4 Å of the sum of two covalent radii.", "scale": "The calculation gives only differences, so each functional is made to match one measured line of each element, which no shift depends on: O 1s at 539.9 eV in H2O gas (as given by Ozaki et al., 2016); Ni 2p3/2 at 852.8 eV from the Fermi level in NiAl (as given by Hsu et al., 1988); Al 2p3/2 at 72.7 eV from the Fermi level in aluminium (as given by Preobrajenski et al., 2021).", "known_errors": "Our lab check was on faces of metals, clean and with atoms or small molecules. r²SCAN missed 19 measured shifts of the substrate's own top atoms by 0.07 eV on average, or 20% of their mean size (RPBE by 0.06 eV and PBEsol by 0.06 eV), and by 0.1 at most, and had the right sign in 15 of the 15 of 0.2 eV or more. It missed 34 binding energies by 0.20 eV on average, or 0.05% (RPBE by 0.26 eV and PBEsol by 0.27 eV), and by 0.7 at most. In a change of those from one species or surface to another it missed by 0.29 eV, or 23% of the changes' mean size. That met our own marks. It had no case like this one, with such a species on this sort of substrate, so these values' errors may be larger. The scale of Al is set in a metallic crystal, and carries over to other materials less well. On such scales r²SCAN's binding energies of gases were off from measurements by -0.1 to +0.1 eV for Sn, -1.2 to -0.3 eV for Ti, -1.1 to -0.3 eV for Cr, +0.3 to +0.4 eV for Fe and +0.2 to +0.9 eV for Co (at most 0.3%), and no other element was tested. A distance between such a line and another element's has that error too, and shifts between like compounds should be surer. On the molecules by which we chose the PAW files, r²SCAN's shifts differed on average from those of all-electron PySCF, whose whole core relaxes, by 0.03 eV for O (2%; 8 molecules; 0.05 eV in the final-state part alone), 0.08 eV for Ni (8%; 3 molecules; 0.23 eV in the final-state part alone) and 0.15 eV for Al (6%; 6 molecules; 0.09 eV in the final-state part alone). In tests on Al, Cu or Ru, a line moved by 0.02 eV on average and 0.07 at most with the holes twice as far apart, at the same coverage (6 holes, in PBEsol); by 0.01 eV on average and 0.02 at most with a finer k-mesh (6 holes, in PBEsol); by 0.04 eV on average and 0.14 at most with a cutoff of 600 eV and exact projectors (6 holes, in r²SCAN). At the top of a tall species the holes' distance moved one by 0.11 eV. No thicker slab of a metal was tested. No shift of a surface species from a free molecule was checked against measurements, and such a one also has the error of the face's vacuum level. The lines are for this coverage, and include the field of the species in the other cells. In three PBEsol tests outside metals, a quarter of the coverage moved a line by 0.14 to 0.37 eV, or 14 to 27% of the species' change to the vacuum level. A line also depends on its structure: bonds 0.02 Å shorter moved one molecule's Hf 4f by 0.22 eV.", "substrate": {"about": "Its own lines are of a hole in a supercell of 128 atoms of the bulk crystal, at the slab's calculated lattice. The scales' crystals have lattices of their own, so even a pure metal's line can differ a little from the one that sets its scale.", "binding_energy_eV": {"Ni 2p3/2": {"r²SCAN": 852.87, "RPBE": 852.87, "PBEsol": 852.87}, "Al 2p3/2": {"r²SCAN": 72.42, "RPBE": 72.48, "PBEsol": 72.46}}, "clean_face's_work_function_eV": {"r²SCAN": 4.83, "RPBE": 4.62, "PBEsol": 4.81}, "work_function_with_the_species_in_r²SCAN_eV": 4.89}, "lines": [{"line": "O 1s", "atom": "O1", "which_is": "O, bonded to 2 Al and Ni of the surface", "atoms_like_it_with_itself": 1, "bond_lengths_ang": {"surface Al": [1.8, 1.8], "surface Ni": [1.96]}, "height_over_the_clean_face's_outermost_heavy_atom_ang": 1.0, "binding_energy_eV": {"r²SCAN": 529.7, "RPBE": 529.74, "PBEsol": 529.93}, "shifts": [{"from": "free H2O's O bonded to 2 H", "eV": {"r²SCAN": -5.37, "RPBE": -5.54, "PBEsol": -5.16}, "initial-state_part_in_r²SCAN_eV": 0.23, "final-state_part_in_r²SCAN_eV": -5.6}], "in_r²SCAN": {"bader_charge_without_and_with_the_hole_e": [-1.51, -0.96], "species'_gain_of_bader_electrons_with_the_hole": 0.44, "correction_for_the_hole's_images_already_included_eV": 0.0}}, {"line": "Ni 2p3/2", "atom": "Ni2", "which_is": "surface Ni bonded to 6 Al and 4 Ni, and to O of the species", "atoms_like_it_with_itself": 1, "bond_lengths_ang": {"Al": [2.41, 2.41, 2.43, 2.43, 2.61, 2.62], "Ni": [2.68, 2.9, 2.91, 2.96], "species O": [1.96]}, "height_over_the_clean_face's_outermost_heavy_atom_ang": -0.1, "binding_energy_eV": {"r²SCAN": 852.45, "RPBE": 852.44, "PBEsol": 852.44}, "shifts": [{"from": "the substrate's own line", "eV": {"r²SCAN": -0.42, "RPBE": -0.43, "PBEsol": -0.43}, "initial-state_part_in_r²SCAN_eV": -0.13, "final-state_part_in_r²SCAN_eV": -0.29}], "in_r²SCAN": {"bader_charge_without_and_with_the_hole_e": [-1.12, -0.48], "correction_for_the_hole's_images_already_included_eV": 0.0}}, {"line": "Al 2p3/2", "atom": "Al3", "which_is": "surface Al bonded to 6 Ni and 4 Al, and to O of the species", "atoms_like_it_with_itself": 2, "bond_lengths_ang": {"Ni": [2.45, 2.54, 2.55, 2.59, 2.61, 2.64], "Al": [2.85, 2.86, 2.98, 2.98], "species O": [1.8]}, "height_over_the_clean_face's_outermost_heavy_atom_ang": 0.1, "binding_energy_eV": {"r²SCAN": 72.74, "RPBE": 72.78, "PBEsol": 72.76}, "shifts": [{"from": "the substrate's own line", "eV": {"r²SCAN": 0.32, "RPBE": 0.3, "PBEsol": 0.31}, "initial-state_part_in_r²SCAN_eV": 0.33, "final-state_part_in_r²SCAN_eV": -0.01}], "in_r²SCAN": {"bader_charge_without_and_with_the_hole_e": [1.82, 0.67], "correction_for_the_hole's_images_already_included_eV": 0.0}}], "agreement_of_the_functionals": {"shifts_whose_sign_they_agree_on": 3, "shifts_whose_sign_they_disagree_on": 0, "their_mean_span": "0.13 eV, or 7% of the shifts' mean size"}, "clean_face's_top_atoms'_binding_energies_in_r²SCAN_eV": ["Al bonded to 6 Ni and 4 Al, 0.0 Å deep: 72.25", "Ni bonded to 6 Al and 4 Ni, 0.2 Å deep: 852.50", "Al bonded to 8 Ni and 6 Al, 2.1 Å deep: 72.27", "Ni bonded to 8 Al and 6 Ni, 2.1 Å deep: 852.83"], "structure": {"about": "In Å, with z along the outward normal. The atoms with lines are numbered, and the rest of the species and the slab's nearest atoms follow.", "cell_ang": [[11.43, 0.0, 0.0], [-5.715, 8.082, 0.0], [0.0, 0.0, 18.0]], "atoms": ["O1 0.00 0.00 0.00", "Ni2 0.00 1.59 -1.16", "Al3 -1.42 -0.59 -0.93", "Al 1.42 -0.59 -0.92", "Al -1.42 1.44 -3.10", "Al 1.42 1.44 -3.10", "Al -1.47 3.52 -1.01", "Al 1.46 3.51 -1.02", "Ni -2.83 -2.58 -1.21", "Ni -2.90 1.45 -1.24", "Ni 0.00 -2.68 -1.26", "Ni -2.83 -0.57 -3.11", "Ni 0.00 -0.61 -3.15", "Ni 0.00 3.44 -3.09", "Al -4.28 -0.57 -1.00", "Ni 2.90 1.45 -1.24", "Al -1.43 -2.61 -3.12"]}, "run_times": ["the ground state of a slab in VASP, in PBEsol and then RPBE and then r²SCAN (65 atoms): 862 s on 16 vCPUs (AMD EPYC).", "a core hole of a slab in VASP, in PBEsol and then RPBE and then r²SCAN, 3 runs (65 atoms): 656 to 972 s each on 16 vCPUs (AMD EPYC, Intel Xeon)."]}